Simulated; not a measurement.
{"formula": "Rb2PdBr4", "space_group": "P4/mmm", "property": "band gap", "method": {"name": "HSE06, without phonons or spin–orbit coupling, but for the values that name the coupling", "program": "dft", "known_error": "In our tests on nine compounds of Pd, Pt or Ir without moments, none an oxide, fluoride or chloride, HSE06 missed the measured gap by 0.3 eV on average, either way."}, "notes": ["The change that spin–orbit coupling makes to the gap is from HSE06 made self-consistent with it."], "structure": {"cell": {"a": 7.51, "c": 4.458}, "sites": [["Rb", "2e", 0, 0.5, 0.5], ["Pd", "1a", 0, 0, 0], ["Br", "4j", 0.2315, 0.2315, 0]], "relaxed_in": "r²SCAN+rVV10", "starting_structure": "a calculated one, made by putting other elements into a structure from the Materials Project or the Crystallography Open Database and relaxing it with the learned potential PET-OMat"}, "values": {"band_gap_eV": 2.67, "gap_type": "direct", "valence_top_at": "M", "conduction_bottom_at": "M", "least_direct_gap_eV": 2.67, "band_gap_with_spin_orbit_eV": 2.56, "least_direct_gap_with_spin_orbit_eV": 2.56}, "ground_state": {"method": "r²SCAN+rVV10", "program": "dft", "energy_above_hull_meV_per_atom": 0, "band_gap_eV": 1.5, "magnetic_order": "none"}, "run_times": {"this_property": ["HSE06 single point with band energies, 2 runs (7 atoms, 45 k-points): 9 s (bands at 1 k-point) and 13 s (bands at 5 k-points) on 16 vCPUs.", "r²SCAN+SOC single point with band energies (7 atoms, 24 k-points, with a search for the band edges over many further k-points): 8 s on 16 vCPUs (Intel Xeon).", "HSE06+SOC single point with band energies, 2 runs (7 atoms, 45 k-points, bands at 1 k-point): 61 to 93 s each on 16 vCPUs (Intel Xeon).", "r²SCAN single point, 2 runs (7 atoms): 5 s (45 k-points) and 6 s (160 k-points) on 4 vCPUs.", "r²SCAN single point with band energies, 2 runs (7 atoms, 45 k-points): 3 s (bands at 3 k-points) and 9 s (bands at 33 k-points) on 4 vCPUs.", "Together these used 51 vCPU-minutes."]}}